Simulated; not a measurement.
{"formula": "CsSm2CuSe4", "space_group": "Cmcm", "property": "band gap's change with temperature", "method": {"name": "the non-adiabatic theory of Allen, Heine and Cardona, with r²SCAN's electrons and harmonic phonons from displaced atoms in a supercell", "program": "VASP 6.6.1, with our DFT code for the Born charges, the electronic permittivity and the expansion's effect on the gap; UPET 0.3.1 for the learned potentials; phonopy 4.13.0 to test the phonons; and our own scripts for the force constants, the longest polar waves, Fröhlich's estimate and the expansion", "known_error": "In our tests on tetrahedral group IV, III–V and II–VI semiconductors, 12 slopes near 300 K were typically 12% off measurement, mostly too gentle, and 15 zero-point shifts 40% off (most against the values in Miglio et al., arXiv:2011.12765), mostly too large in size, but other crystals may err far more: in LiH the method missed nearly all of the gap's measured fall from 0 to 300 K."}, "notes": ["Each shift, and each change of the cell, is from the static crystal, whose atoms are at rest. A band edge's shift is positive upward in energy. The edges' wave vectors are the ground state's, and a real or warm crystal may order its valleys otherwise. Excitons, spin–orbit coupling and the phonons' anharmonicity are left out.", "The thermal expansion is by the quasi-harmonic approximation to first order, in the learned potential PET-OMat, on a structure that the potential relaxed and DFT didn't. Its strains are put on the cell that is given, and DFT gives their effect on the gap.", "Such potentials' expansions are typically 10 to 20% off measurement, and sometimes far more, and they often err on which axis expands more.", "Of the learned potentials that we use for expansion, no other suits all its elements, to check it by.", "The phonons were calculated in one supercell, of 96 atoms and with one wave vector for its electrons, and interpolated to a mesh of 18×18×6, with a correction for longer polar waves.", "A broadening of the levels by 20 meV leaves the polar phonons' part of the slope unsure by about 20%, and usually too steep.", "Those runs hold the 4f electrons of Sm in the core.", "The vibrations are calculated without rVV10, in the cell that was relaxed with it.", "The real gap of some compounds of Cu widens with warming. If this is such a crystal, even the slope's sign may be wrong. After our tests, and with our DFT code, this method gave PbTe +0.03 meV/K in all and −0.08 at a fixed lattice, against a measured +0.3 to +0.5 (quoted in arXiv:1809.02643).", "Fröhlich's binding, αħω, is what the field of the polar phonons alone would give a carrier at its band edge, and is only for comparison. Its mass is the square of the mean of √m over directions and over the edge's bands, a polar phonon's energy from the edge.", "A band edge's k is in the reciprocal vectors of the cell that is given.", "The remaining notes are on the crystal's structure and ground state.", "Sm is calculated as trivalent, with its 4f electrons held in the core, so their moment and levels are left out. Its PAW file is pslibrary's, regenerated with an added f projector that was set by agreement with VASP.", "Sm's empty 4f level may really lie below the conduction band, and narrow the gap.", "r²SCAN+rVV10 puts Cu's and Ag's filled d levels too high, so such a compound's gap is typically 0.6 to 1.1 eV too narrow, and can close."], "caution": "Some of these results are doubtful; see the notes after them.", "values": {"slope_at_300_K_meV_per_K": null, "zero_point_shift_meV": null, "shift_at_300_K_meV": null, "change_from_0_to_300_K_meV": null, "band_gap_at_300_K_in_r²SCAN+rVV10_eV": null, "by_vibrations_at_a_fixed_lattice": {"slope_at_300_K_meV_per_K": -0.33, "zero_point_shift_meV": -91, "shift_at_300_K_meV": -158}, "valence_edge_at_a_fixed_lattice": {"at": "Γ", "slope_at_300_K_meV_per_K": 0.17, "zero_point_shift_meV": 44, "shift_at_300_K_meV": 81}, "conduction_edge_at_a_fixed_lattice": {"at": "the zone-boundary point k = (0, 1, 0)", "slope_at_300_K_meV_per_K": -0.15, "zero_point_shift_meV": -46, "shift_at_300_K_meV": -77}, "frohlich_coupling": {"hole": 1.7, "electron": 1.7}, "frohlich_binding_meV": {"hole": 38, "electron": 37}, "frohlich_mass_m_e": {"hole": 0.71, "electron": 0.68}, "mean_electronic_permittivity": 6.7, "mean_static_permittivity": 14.5, "mean_polar_phonon_meV": 23, "mean_phonon_meV": 15, "rms_displacement_along_one_axis_pm": {"Cu": {"0 K": 5.3, "300 K": 12.7}, "Se": {"0 K": 4.3, "300 K": 10.0}, "Cs": {"0 K": 4.4, "300 K": 11.8}, "Sm": {"0 K": 3.7, "300 K": 9.6}}}, "structure": {"cell": {"a": 4.189, "b": 14.672, "c": 14.51}, "sites": [["Cs", "4c", 0, 0.1064, 0.25], ["Sm", "8f", 0, 0.3656, 0.0615], ["Cu", "4c", 0, 0.8341, 0.25], ["Se", "4a", 0, 0, 0], ["Se", "4c", 0, 0.4219, 0.25], ["Se", "8f", 0, 0.2599, 0.6099]], "relaxed_in": "r²SCAN+rVV10", "starting_structure": "a measured one from the Crystallography Open Database"}, "ground_state": {"method": "r²SCAN+rVV10", "program": "our DFT code", "energy_above_hull_meV_per_atom": 0, "band_gap_eV": 0.99, "magnetic_order_without_4f_moments": "none"}, "notes_on_the_results": {"notes": ["The expansion changes the volume by +0.42% at 0 K and +1.71% at 300 K, by which temperature it has changed a by +0.46%, b by +1.11% and c by +0.13%.", "That would move the gap by +12 meV at 0 K and +46 meV at 300 K, with a slope of +0.138 meV/K.", "With that expansion the gap's shifts at 0 and 300 K would be −79 and −112 meV, with a slope of −0.190 meV/K. Those totals are too unsure to be among the values, and the shifts at a fixed lattice aren't those of a real crystal.", "Halving that mesh moves the shifts at 0 and 300 K by 19 and 12 meV, and the slope by 0.03 meV/K.", "The conduction edge's shift was taken 0.05 Å⁻¹ from it, at the nearest point that the sums' meshes hold, which makes it less sure.", "In VASP's runs for the vibrations, the gap between the wave vectors of the ground state's edges is 1.02 eV before any shift."]}, "run_times": {"this_property": ["Our DFT code, r²SCAN single point (16 atoms, 80 k-points): 37 s on 4 vCPUs (Intel Xeon).", "Our DFT code, r²SCAN DFPT permittivity and Born charges with their ground state (16 atoms, 80 k-points, 384-point k-mesh for the field's response in a reduced basis): 14 min on 16 vCPUs (AMD EPYC).", "The learned potential PET-OMat, relaxation, and quasi-harmonic phonons in supercells (16-atom unit cell): 2.6 min on 4 vCPUs (AMD EPYC).", "Our DFT code, r²SCAN+rVV10 single point, 4 runs (16 atoms, 96 k-points): 14 to 22 s each on 16 vCPUs (Intel Xeon), summing to 72 s.", "Our DFT code, r²SCAN+rVV10 single point with band energies, 7 runs (16 atoms): from 9 s (80 k-points, bands at 5 k-points) to 48 s (80 k-points, bands at 33 k-points) on 16 vCPUs, summing to 2.4 min."]}}